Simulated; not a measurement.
{"material": "amorphous Zr₀.₈Sr₀.₂O₁.₈ on monolayer MoS₂", "family": "amorphous insulators on monolayer channels", "design": {"channel": "MoS2", "host": "Zr", "guest": "Sr", "share": 0.2, "nitrogen": 0}, "what": "one cell of amorphous Zr₀.₈Sr₀.₂O₁.₈", "formula": "Sr7Zr28O63", "method": "Quenched from the melt with the learned potential PET-MAD, which also gave the vibrations, and relaxed with its cell in r²SCAN (our DFT code). The gap with vibrations is from one snapshot, so its difference from the gap at rest is noisy. A gap is at Γ. It passes over one filled level for every 20 anions, and up to as many empty ones that are spread over fewer than ten atoms. The optical permittivity is from r²SCAN in VASP.", "check_against_measurements": {"summary": "This method failed its check, against 20 barriers for holes by photoemission on MoS₂ and WS₂ of one or more layers. A change of insulator was 1.31 eV off (root mean square), where 0.5 was allowed and predicting no change gives 1.28. The values were 1.0 eV off, and the worst, one each of TiO₂ and ZnO, 2.5 eV. Three changes of channel on silica were 0.95 eV off, against 0.57. Six conduction edges by internal photoemission were from 0.4 eV too low to 1.4 eV too high. These figures are from before hydrogen was tethered to the anions in the melt. The channel's gap, which the barrier for electrons subtracts, is unchecked, as are the density, the permittivity and the bonds.", "properties": {}}, "caveats": ["By our own rule, a cell is partly crystallised if its cations' strongest Bragg peak is over half a perfect crystal's. Glassy ones have 0.15 to 0.4 of it, and some lie between.", "The hybrid's gaps of these glasses can miss those of real films by about 2 eV either way. Silica's is 9.9 eV against a measured 8.9 (Afanas'ev and Stesmans, 2000)."], "quench_ps": 13.8, "partly_crystallised": false, "density_g_cm3": 5.083, "optical_permittivity_zz": 4.13, "gap_ev": {"r2scan": 4.149, "hse06": 5.208, "dielectric_dependent_pbe0": 5.897, "dielectric_dependent_pbe0_with_vibrations": 5.891}, "cations": {"Sr": {"anions_around": 6.714, "median_bond_angstrom": 2.559}, "Zr": {"anions_around": 6.571, "median_bond_angstrom": 2.141}}, "largest_force_left_ev_angstrom": 0.056, "structure_from_learned_potential": {"lattice_angstrom": [[11.148, 0.0, 0.0], [0.0, 11.148, 0.0], [0.0, 0.0, 11.148]], "sites_fractional": [["Sr", 0.5075, 0.9273, 0.5615], ["O", 0.5647, 0.3799, 0.51], ["O", 0.0756, 0.3361, 0.103], ["O", 0.3692, 0.7905, 0.6866], ["Zr", 0.0828, 0.1753, 0.1755], ["Zr", 0.1601, 0.4085, 0.6442], ["Zr", 0.438, 0.3123, 0.6229], ["Zr", 0.7353, 0.8435, 0.8032], ["O", 0.824, 0.7779, 0.2307], ["O", 0.9406, 0.958, 0.4527], ["O", 0.7438, 0.0857, 0.2289], ["Zr", 0.2099, 0.744, 0.6138], ["O", 0.1473, 0.8914, 0.7545], ["O", 0.1762, 0.5613, 0.0464], ["O", 0.7887, 0.2255, 0.8541], ["Zr", 0.9596, 0.2916, 0.4389], ["Zr", 0.3029, 0.42, 0.3566], ["O", 0.841, 0.1607, 0.5585], ["Sr", 0.5864, 0.5817, 0.6069], ["Zr", 0.0418, 0.9768, 0.6046], ["O", 0.8964, 0.9143, 0.724], ["O", 0.728, 0.7187, 0.6906], ["O", 0.2608, 0.1561, 0.0899], ["O", 0.6684, 0.0057, 0.7208], ["Zr", 0.6946, 0.7156, 0.3467], ["Sr", 0.9351, 0.378, 0.9189], ["O", 0.5243, 0.407, 0.9994], ["O", 0.4711, 0.1087, 0.1946], ["Zr", 0.0086, 0.9557, 0.8981], ["Sr", 0.0773, 0.8294, 0.3425], ["Sr", 0.9098, 0.6228, 0.6141], ["O", 0.6849, 0.5658, 0.2093], ["O", 0.5547, 0.7893, 0.2145], ["O", 0.8218, 0.9909, 0.9167], ["Zr", 0.864, 0.6984, 0.0841], ["Zr", 0.8087, 0.0617, 0.4008], ["O", 0.6452, 0.9577, 0.0788], ["Zr", 0.069, 0.502, 0.1818], ["O", 0.2612, 0.7378, 0.4432], ["O", 0.2781, 0.7204, 0.9083], ["Zr", 0.5921, 0.9745, 0.2555], ["O", 0.611, 0.0945, 0.4258], ["O", 0.5666, 0.2148, 0.7224], ["O", 0.8932, 0.5197, 0.0913], ["O", 0.4746, 0.641, 0.0388], ["Zr", 0.4428, 0.2457, 0.077], ["Zr", 0.1618, 0.742, 0.0452], ["O", 0.411, 0.9377, 0.0063], ["O", 0.1754, 0.5311, 0.3212], ["O", 0.3826, 0.0325, 0.755], ["O", 0.0449, 0.788, 0.5599], ["O", 0.4794, 0.4363, 0.7473], ["Zr", 0.2295, 0.1378, 0.4555], ["O", 0.7017, 0.8998, 0.3905], ["Zr", 0.584, 0.2623, 0.379], ["Zr", 0.5287, 0.0734, 0.843], ["O", 0.9949, 0.4087, 0.576], ["O", 0.1473, 0.3758, 0.8152], ["O", 0.317, 0.4484, 0.5398], ["O", 0.5503, 0.8685, 0.8474], ["O", 0.1573, 0.5869, 0.6786], ["O", 0.0118, 0.0979, 0.7711], ["O", 0.7427, 0.4599, 0.8093], ["O", 0.8145, 0.2874, 0.0895], ["O", 0.2686, 0.2414, 0.6356], ["Zr", 0.7724, 0.1113, 0.0489], ["O", 0.3937, 0.2395, 0.4283], ["Zr", 0.554, 0.8047, 0.0231], ["Sr", 0.2133, 0.1731, 0.8479], ["O", 0.1833, 0.0478, 0.2858], ["Zr", 0.5155, 0.5113, 0.1542], ["O", 0.7616, 0.6089, 0.4615], ["Zr", 0.3163, 0.9944, 0.1636], ["O", 0.1761, 0.9341, 0.9836], ["O", 0.9544, 0.1576, 0.3079], ["O", 0.5303, 0.7351, 0.4506], ["Zr", 0.394, 0.7465, 0.3289], ["O", 0.3678, 0.38, 0.1802], ["O", 0.9867, 0.0867, 0.0463], ["Zr", 0.317, 0.8794, 0.839], ["O", 0.7243, 0.7459, 0.9676], ["O", 0.5988, 0.3418, 0.2167], ["O", 0.2126, 0.9743, 0.5321], ["O", 0.9846, 0.7813, 0.9644], ["O", 0.6091, 0.1757, 0.9852], ["O", 0.7706, 0.2936, 0.3773], ["O", 0.4145, 0.936, 0.327], ["Sr", 0.3268, 0.5129, 0.8989], ["O", 0.4261, 0.564, 0.3049], ["O", 0.035, 0.6911, 0.1758], ["Zr", 0.7868, 0.4024, 0.2191], ["O", 0.0695, 0.1601, 0.5309], ["O", 0.1585, 0.2897, 0.3587], ["Zr", 0.8231, 0.107, 0.7311], ["O", 0.945, 0.4266, 0.3097], ["O", 0.2649, 0.8089, 0.1863], ["Zr", 0.6224, 0.3487, 0.8512], ["O", 0.409, 0.2173, 0.9045]]}, "structure_after_r2scan": {"lattice_angstrom": [[11.083, -0.523, -0.129], [-0.523, 11.442, 0.539], [-0.129, 0.539, 10.807]], "sites_fractional": [["Sr", 0.5388, 0.8947, 0.5618], ["O", 0.584, 0.3379, 0.5299], ["O", 0.0971, 0.3578, 0.1152], ["O", 0.3549, 0.7991, 0.6599], ["Zr", 0.105, 0.1948, 0.1859], ["Zr", 0.1892, 0.397, 0.639], ["Zr", 0.4601, 0.2672, 0.6607], ["Zr", 0.7038, 0.8415, 0.8211], ["O", 0.8333, 0.7773, 0.2408], ["O", 0.9188, 0.9355, 0.4742], ["O", 0.7457, 0.0597, 0.2083], ["Zr", 0.2053, 0.7349, 0.5802], ["O", 0.1343, 0.931, 0.8288], ["O", 0.1351, 0.5874, 0.0032], ["O", 0.8277, 0.2506, 0.8603], ["Zr", 0.9691, 0.2717, 0.4426], ["Zr", 0.3329, 0.4035, 0.3476], ["O", 0.8416, 0.1408, 0.5548], ["Sr", 0.549, 0.5555, 0.5813], ["Zr", 0.0179, 0.9623, 0.6336], ["O", 0.8775, 0.8871, 0.751], ["O", 0.6588, 0.7418, 0.6914], ["O", 0.2636, 0.1695, 0.0889], ["O", 0.6636, 0.006, 0.7351], ["Zr", 0.6773, 0.7106, 0.3347], ["Sr", 0.9754, 0.4131, 0.9175], ["O", 0.5658, 0.4097, 0.998], ["O", 0.4699, 0.1078, 0.1878], ["Zr", 0.9835, 0.9726, 0.9308], ["Sr", 0.0384, 0.853, 0.3157], ["Sr", 0.8499, 0.6612, 0.6568], ["O", 0.7073, 0.5714, 0.2029], ["O", 0.5374, 0.7716, 0.2027], ["O", 0.8042, 0.0117, 0.9292], ["Zr", 0.8498, 0.6915, 0.0938], ["Zr", 0.8044, 0.0462, 0.3941], ["O", 0.5712, 0.9544, 0.0494], ["Zr", 0.0834, 0.5203, 0.1837], ["O", 0.2198, 0.7482, 0.4004], ["O", 0.2905, 0.7631, 0.9002], ["Zr", 0.5751, 0.9624, 0.2369], ["O", 0.6157, 0.0721, 0.4161], ["O", 0.6229, 0.2127, 0.747], ["O", 0.904, 0.5274, 0.0941], ["O", 0.4534, 0.6254, 0.024], ["Zr", 0.4577, 0.2518, 0.0677], ["Zr", 0.1466, 0.7671, 0.0175], ["O", 0.3596, 0.9838, 0.9574], ["O", 0.2388, 0.5446, 0.2879], ["O", 0.4215, 0.0656, 0.7117], ["O", 0.0439, 0.7795, 0.6143], ["O", 0.5082, 0.4084, 0.75], ["Zr", 0.2354, 0.1254, 0.479], ["O", 0.6867, 0.8827, 0.3782], ["Zr", 0.5914, 0.243, 0.3904], ["Zr", 0.5344, 0.0641, 0.8761], ["O", 0.0219, 0.3704, 0.5784], ["O", 0.1748, 0.3711, 0.8197], ["O", 0.347, 0.4338, 0.528], ["O", 0.5099, 0.8706, 0.843], ["O", 0.2067, 0.5731, 0.6619], ["O", 0.99, 0.0911, 0.7717], ["O", 0.7832, 0.4849, 0.8038], ["O", 0.8259, 0.3129, 0.0893], ["O", 0.2689, 0.2323, 0.6437], ["Zr", 0.8034, 0.1476, 0.0478], ["O", 0.3992, 0.226, 0.4246], ["Zr", 0.4548, 0.8031, 0.0157], ["Sr", 0.208, 0.1668, 0.8652], ["O", 0.1958, 0.0518, 0.3052], ["Zr", 0.5339, 0.512, 0.139], ["O", 0.7361, 0.6171, 0.4744], ["Zr", 0.2979, 0.9962, 0.1628], ["O", 0.1237, 0.9375, 0.0853], ["O", 0.958, 0.1468, 0.3026], ["O", 0.4943, 0.7211, 0.4452], ["Zr", 0.3723, 0.7116, 0.3111], ["O", 0.3854, 0.3801, 0.1625], ["O", 0.9942, 0.1246, 0.0411], ["Zr", 0.3108, 0.9169, 0.7743], ["O", 0.7113, 0.7385, 0.9818], ["O", 0.6075, 0.3454, 0.2299], ["O", 0.2106, 0.966, 0.5899], ["O", 0.9639, 0.7921, 0.969], ["O", 0.6273, 0.1866, 0.9942], ["O", 0.784, 0.274, 0.3712], ["O", 0.4027, 0.9121, 0.3045], ["Sr", 0.3041, 0.5479, 0.8798], ["O", 0.4725, 0.5443, 0.31], ["O", 0.0517, 0.6956, 0.1803], ["Zr", 0.7981, 0.4087, 0.2226], ["O", 0.0676, 0.1304, 0.5304], ["O", 0.1702, 0.2842, 0.3609], ["Zr", 0.8058, 0.1274, 0.7391], ["O", 0.9645, 0.427, 0.3158], ["O", 0.3026, 0.7988, 0.1358], ["Zr", 0.6632, 0.3571, 0.8558], ["O", 0.4251, 0.2148, 0.8893]]}, "run_times": ["r²SCAN and HSE06 on the channel in our DFT code, 2 runs (3 to 12 atoms): 8 to 30 s each on 16 vCPUs (AMD EPYC, Intel Xeon).", "melt, quench and vibrations of the glass with PET-MAD, 6 runs (98 atoms): 1,783 to 4,442 s each on 4 vCPUs (AMD EPYC).", "r²SCAN relaxation of the glass in our DFT code, 6 runs (98 atoms): 86 to 854 s each on 16 vCPUs (AMD EPYC).", "levels of the glass in our DFT code, once with HSE06 and twice with dielectric-dependent PBE0, 6 runs (98 atoms): 192 to 297 s each on 16 vCPUs (AMD EPYC, Intel Xeon).", "melt and quench of the film with PET-MAD, 16 runs (124 atoms): 1,060 to 4,736 s each on 4 vCPUs (AMD EPYC, Intel Xeon).", "relaxation of the sheet on the film with PET-MAD and D3, 16 runs (160 atoms): 455 to 1,430 s each on 4 vCPUs (AMD EPYC, Intel Xeon).", "r²SCAN+rVV10 relaxation of the stack in our DFT code, 16 runs (160 atoms): 55 to 274 s each on 16 vCPUs (AMD EPYC, Intel Xeon)."]}